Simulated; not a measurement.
{"formula": "Li4HfTiO6", "space_group": "C2", "property": "band gap", "method": {"name": "HSE06, without phonons or spin–orbit coupling, but for the values that name the coupling", "program": "dft"}, "notes": ["HSE06's band edges were sought on its k-mesh, at points where the ground state's bands lie at or near their edges, and where its own levels pointed to a narrower gap. So a place that symmetry doesn't fix is usually taken from those bands, and is only rough.", "The change that spin–orbit coupling makes to the gap is from HSE06 made self-consistent with it.", "Coordinates of k are in the reciprocal axes of the conventional cell."], "values": {"band_gap_eV": 5.07, "gap_type": "indirect", "valence_top_at": "near k = (0.24, 0.19, −0.07)", "conduction_bottom_at": "zone-boundary point k = (0, 1, 0)", "least_direct_gap_eV": 5.15, "least_direct_gap_at": "zone-boundary point k = (0, 1, 0)", "band_gap_with_spin_orbit_eV": 5.07, "least_direct_gap_with_spin_orbit_eV": 5.14}, "structure": {"cell": {"a": 5.21, "b": 9.036, "c": 5.128, "beta": 109.54}, "sites": [["Li", "2a", 0, 0, 0], ["Li", "2a", 0, 0.3146, 0], ["Li", "2a", 0, 0.6297, 0], ["Li", "2b", 0, 0.1504, 0.5], ["Hf", "2b", 0, 0.8169, 0.5], ["Ti", "2b", 0, 0.4819, 0.5], ["O", "4c", 0.2225, 0.645, 0.7353], ["O", "4c", 0.2371, 0.4781, 0.271], ["O", "4c", 0.2409, 0.3333, 0.7295]], "relaxed_in": "r²SCAN", "starting_structure": "a calculated one from the Open Quantum Materials Database"}, "ground_state": {"method": "r²SCAN", "program": "dft", "energy_above_hull_meV_per_atom": 21, "band_gap_eV": 3.85, "band_gap_with_spin_orbit_eV": 3.84, "magnetic_order": "none"}, "notes_on_the_results": {"on_the_method": {"known_error": "In our tests on 35 oxides of early transition metals to which it gave over 4 eV, HSE06's gap was always wider than the measured one, mostly an edge of absorption, by 1.0 eV on average."}}, "run_times": {"this_property": ["HSE06 single point with band energies, 2 runs (12 atoms): 6 s (36 k-points, bands at 1 k-point) and 20 s (48 k-points, bands at 6 k-points) on 16 vCPUs.", "HSE06+SOC single point with band energies (12 atoms, 36 k-points, bands at 1 k-point): 92 s on 16 vCPUs (Intel Xeon).", "Together these used 31 vCPU-minutes."]}}